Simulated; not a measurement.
{"formula": "TiNb2AlB8", "space_group": "P6/mmm", "property": "relaxed structure and formation energy", "method": {"name": "r²SCAN", "program": "dft", "known_error": "On alloys and other crystals with few anions or none in our tests, it missed measured formation enthalpies by 0.05 eV per atom and volumes by 1.5% on average. Its competing phases and elements may have used any of our builds. Put on one zero, their energies agreed within 0.13 meV per atom in nine of ten, but about one magnetic run in fifty ended in another state."}, "notes": ["A learned potential took the relaxation's first steps, and DFT finished it. No distortion of lower symmetry was looked for, except any that an order of spins or orbitals brings, so the crystal may be unstable against one.", "The hull is built from a list of measured and predicted phases of these elements, in the same method. Most of those were relaxed by a learned potential and then loosely by DFT, which in a few left the potential's cell as it was.", "In our tests the cohesive energies of 22 transition metals missed by 0.4 eV per atom on average, and a compound carries its elements' errors in proportion.", "The states at the Fermi level are averaged over about 0.1 eV.", "A label such as B1 counts that element's sites, in the structure's order.", "Our list of phases has no other structure of this formula, so none was compared."], "values": {"formation_energy_eV_per_atom": -0.673, "energy_above_hull_meV_per_atom": 23, "cohesive_energy_eV_per_atom": 6.56, "band_gap_eV": 0.0, "states_at_fermi_level_per_eV_per_atom": 0.21, "unenhanced_sommerfeld_coefficient_mJ_per_K2_per_mol_of_atoms": 0.5, "density_g_per_cm3": 5.41, "volume_Å3_per_atom": 8.88, "magnetic_order": "none", "dimensions_of_bonding": 3, "is_polar": false, "nearest_neighbours_Å": {"B–B": 1.75, "Ti–B": 2.37, "Al–B": 2.38, "Nb–B": 2.43}, "neighbours": {"Ti": "12 B at 2.37 Å, 6 Ti at 3.03 Å and 2 Nb at 3.27 Å", "Nb": "12 B (6 at 2.43 and 6 at 2.51 Å), 6 Nb at 3.03 Å and 1 Ti at 3.27 Å", "Al": "12 B at 2.38 Å", "B1": "3 B at 1.75 Å, 3 Ti at 2.37 Å and 3 Nb at 2.43 Å", "B2": "3 B at 1.75 Å, 3 Al at 2.38 Å and 3 Nb at 2.51 Å"}, "shortest_distances_of_other_pairs_Å": {"Al–Al": 3.03, "Nb–Al": 3.42}, "lowest_mixture_of_other_formulas": [{"formula": "Nb5B12", "space_group": "R-3m", "share_of_atoms": 0.425, "formation_energy_eV_per_atom": -0.719, "structure_is_from": "our own calculations"}, {"formula": "Ti2NbB6", "space_group": "P6/mmm", "share_of_atoms": 0.375, "formation_energy_eV_per_atom": -1.011, "structure_is_from": "Alexandria"}, {"formula": "Al23B50", "space_group": "P-1", "share_of_atoms": 0.17, "formation_energy_eV_per_atom": -0.065, "structure_is_from": "the Materials Project"}, {"formula": "Al", "share_of_atoms": 0.03}], "energy_above_that_mixture_meV_per_atom": 23}, "structure": {"cell": {"a": 3.032, "c": 13.386}, "sites": [["Ti", "1a", 0, 0, 0], ["Nb", "2e", 0, 0, 0.2445], ["Al", "1b", 0, 0, 0.5], ["B", "4h", "1/3", "2/3", 0.119], ["B", "4h", "1/3", "2/3", 0.3791]], "relaxed_in": "r²SCAN", "before_relaxation": {"source": "a calculated one, made by putting other elements into a structure from the Materials Project or the Crystallography Open Database and relaxing it with the learned potential PET-OMat", "space_group": "P6/mmm", "cell": {"a": 3.051, "c": 13.346}, "sites": [["Ti", "1a", 0, 0, 0], ["Nb", "2e", 0, 0, 0.2467], ["Al", "1b", 0, 0, 0.5], ["B", "4h", "1/3", "2/3", 0.1194], ["B", "4h", "1/3", "2/3", 0.3795]]}}, "notes_on_the_results": {"notes": ["The formation energy is relative to ω-Ti (lower in r²SCAN than its usual form), bcc Nb, fcc Al and α-rhombohedral B.", "No moments survive from a start with parallel spins."]}, "run_times": {"relaxation_and_ground_state": ["The learned potential PET-MAD, first guess at the structure, which DFT may not use (12 atoms): 10 s on 4 vCPUs (Intel Xeon).", "r²SCAN single point, 4 runs (12 atoms): from 9 s (128 k-points, spin-polarised) to 13 s (1,024 k-points) on 4 vCPUs (AMD EPYC), summing to 41 s.", "r²SCAN relaxation, 2 runs (12 atoms, 6 steps): 6 s (432 k-points) and 10 s (1,024 k-points) on 16 vCPUs (AMD EPYC).", "r²SCAN single point with band energies (12 atoms, 507 k-points, bands at 174 k-points): 7 s on 16 vCPUs (AMD EPYC).", "Together these used 9.5 vCPU-minutes."]}}